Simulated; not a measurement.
{"formula": "Bi2Te2Se", "space_group": "R-3m", "property": "point defect", "of": {"defect": "F on Se's site"}, "method": {"name": "HSE06 supercell at one k-point, with the atoms held where r²SCAN+rVV10 left them after a search in PBEsol, and corrected for its size", "program": "VASP 6.6.1, with our DFT code for the band gap and the permittivities, and pydefect 0.10.1 for the correction", "known_error": "Twenty donors' levels were 0.13 eV from measured ones on average, but the eight deeper than 0.1 eV were 0.3 off and the worst 1.2."}, "notes": ["Charges from +1 to −1 were calculated, in a supercell of 50 atoms whose images lie 11.4 Å apart. There, at one mean-value k-point, away from Γ, VASP relaxed eight defect structures with PBEsol, and then, with r²SCAN+rVV10, the best at each charge that the defect held. A relaxation stops, often at its first step in the second functional, once it is predicted to gain under 4 meV more in the first or 8 meV in the second, and that gain is counted. One that runs out of steps may have up to 50 meV left. The size correction (after Kumagai and Oba) uses a static permittivity of 18 to 83 by axis.", "A DX centre isn't ruled out, since the search has missed that deep state of charge −1 in other such donors. Only the nearest neighbours are listed, so longer bonds may be left out.", "A shallow level's depth isn't the hybrid's own, since the model takes its mass and permittivity from the study in r²SCAN.", "The remaining notes are on the crystal's structure and ground state.", "The ground state's two gaps alone don't show whether spin–orbit coupling has inverted the bands.", "Without spin–orbit coupling, the gap in r²SCAN+rVV10 of a compound of Pb, Bi or Po can be far wider than the real one, as it is in PbTe and Bi₂Te₃.", "With spin–orbit coupling a gap in r²SCAN+rVV10 is usually too narrow, unless the bands are inverted, so it needn't be nearer the real one than the gap without."], "caution": "Some of these results are doubtful; see the notes after them.", "structure": {"cell": {"a": 4.303, "c": 30.935}, "sites": [["Bi", "6c", 0, 0, 0.3931], ["Te", "6c", 0, 0, 0.2168], ["Se", "3a", 0, 0, 0]], "relaxed_in": "r²SCAN+rVV10", "starting_structure": "a calculated one from the Materials Project"}, "values": {"host_band_gap_eV": 0.71, "stable_charges": [1, 0], "transition_levels": [{"charges": "+1/0", "above_valence_band_eV": 0.71, "below_conduction_band_eV": 0.0, "kind": "shallow donor"}]}, "ground_state": {"method": "r²SCAN+rVV10", "program": "our DFT code", "energy_above_hull_meV_per_atom": 0, "magnetic_order": "none"}, "notes_on_the_results": {"notes": ["VASP then ran HSE06 on two of the defect's structures and on the perfect cell, with the atoms held. Those are the states that were stable in r²SCAN or might become so, and the hybrid hasn't tested any other charge. The valence-band top is the perfect cell's highest level, moved by r²SCAN's step from its k-point to the true top, and the gap of 0.7 eV is HSE06's by our DFT code. These values leave out spin–orbit coupling, which narrows the ground state's gap by 0.31 eV.", "As the Fermi level rises through the gap, the defect's charge goes from +1 to 0. (+1/0) is shallow: no deeper state of its electron was found, and a hydrogen-like model with a calculated band mass of 0.14 free-electron masses binds it by under 0.01 eV. No negative state was found to be stable in the gap.", "Counting from the valence-band top, the study from r²SCAN+rVV10's energies, in the same gap, has (+1/0) shallow, under 0.01 eV from the conduction-band bottom by a hydrogen-like model.", "At a charge of +1, it has 6 Bi at 2.88 to 3.17 Å, where Se had 6 Bi at 3.10 Å.", "In HSE06 some of the charge is in a band at a charge of 0, so that state is left out.", "These further numbers aren't settled. A state at a charge of 0 isn't counted, since some of the charge is in a band. If it is counted, then by HSE06's own states, at +1 and 0, (+1/0) lies 0.26 eV inside the conduction band. The energy of so spread an electron depends on the cell. At its one k-point, the perfect crystal's lowest empty level lies 0.48 eV above the conduction-band bottom, and the electron gains up to 0.08 eV by exchange with itself."]}, "run_times": {"this_property": ["Our DFT code, r²SCAN single point, 2 runs (5 atoms): 3 s (64 k-points) and 4 s (338 k-points) on 4 vCPUs (AMD EPYC).", "Our DFT code, r²SCAN single point with band energies, 3 runs (5 atoms): from 6 s (147 k-points, bands at 3 k-points) to 7 s (147 k-points, bands at 88 k-points) on 4 vCPUs (AMD EPYC), summing to 19 s.", "Our DFT code, HSE06 single point with band energies (5 atoms, 100 k-points, bands at 4 k-points): 6.5 min on 16 vCPUs (AMD EPYC).", "Our DFT code, r²SCAN DFPT Γ-point phonons, permittivity and Born charges with their ground state (5 atoms, 338 k-points, further k-points of its own for the field's response): 79 s on 16 vCPUs (AMD EPYC).", "pydefect, finite-size charge corrections, 8 runs: 2 to 3 s each on 4 vCPUs, summing to 18 s.", "Its runs, timed or not, include those on the perfect crystal, and the semilocal search for the defect's structures."]}}